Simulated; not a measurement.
{"formula": "V4MnRu5", "space_group": "P4/mmm", "property": "magnetic moments under pressure", "method": {"name": "r²SCAN, from cells of slightly less and more volume with the shape and atoms relaxed, at 0 K", "program": "dft", "known_error": "In our tests of r²SCAN on three strongly magnetic metals, the net moment's fall with pressure was within 12% of the measured one in two of them, but three times too small in YFe₂, and in 29 crystals whose d ln m/d ln V was 1 or more, another meta-GGA found no magnetic order in half, and typically differed by a factor of two in the rest."}, "notes": ["The remaining notes are on the crystal's structure and ground state.", "r²SCAN can give a metal moments that are too large, or that the real one lacks, and can choose the wrong order."], "values": {"log_moment_slope_with_log_volume": 1.91, "hydrostatic_bulk_modulus_GPa": 231}, "structure": {"cell": {"a": 2.998, "c": 15.02}, "sites": [["V", "2g", 0, 0, 0.1968], ["V", "2g", 0, 0, 0.3994], ["Mn", "1a", 0, 0, 0], ["Ru", "1d", 0.5, 0.5, 0.5], ["Ru", "2h", 0.5, 0.5, 0.1079], ["Ru", "2h", 0.5, 0.5, 0.3028]], "relaxed_in": "r²SCAN", "starting_structure": "a calculated one from the Alexandria database"}, "ground_state": {"method": "r²SCAN", "program": "dft", "energy_above_hull_meV_per_atom": 13, "magnetic_order": "ferromagnetic"}, "notes_on_the_results": {"notes": ["With 2% less and more volume (steps of 0.02 in ln V), and the shape and atoms relaxed, in the same magnetic order, the pressure changes by +4.87 and −4.39 GPa, which is a bulk modulus of 231 GPa. Each 1% of volume changes a by 0.30% and c by 0.41%.", "The integral of the spin density's size, which is 0.74 μB per atom, changes by −3.56% when squeezed and by +4.07% when stretched, so d ln m/d ln V is 1.91. The net moment changes by −0.141 and +0.151 μB per formula unit."]}, "run_times": {"this_property": ["r²SCAN relaxation in a fixed cell, 5 runs (10 atoms, 676 k-points, spin-polarised): from 28 s (3 steps) to 66 s (4 steps) on 16 vCPUs (Intel Xeon), summing to 3.6 min."]}}